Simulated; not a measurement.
{"formula": "Cu2CdGeS4", "space_group": "Pmn2_1", "property": "relaxed structure and ground state", "method": {"name": "PBEsol", "program": "VASP 6.6.1", "in_general": "The crystal is relaxed with density functional theory in VASP, a plane-wave PAW code, using PBEsol, a GGA functional, with spin. DFT starts from a learned potential's guess (PET-MAD or PET-OMat) where that lies near the starting structure, and from the starting structure too where the guess goes far. A few collinear magnetic orders are tried wherever a moment survives, and the relaxation keeps the starting symmetry unless such an order lowers it. All this is at 0 K, for perfectly ordered crystals, without zero-point energy, spin–orbit coupling, a Hubbard U or long-range dispersion forces. VASP gives the energies, forces and stresses, and our own optimiser moves the atoms and the cell, with the stress corrected for the finite cutoff."}, "structure": {"cell": {"a": 7.639, "b": 6.492, "c": 6.25}, "sites": [["Cu", "4b", 0.2492, 0.1713, 0], ["Cd", "2a", 0, 0.3435, 0.4988], ["Ge", "2a", 0, 0.6763, 0.9956], ["S", "2a", 0, 0.3404, 0.9022], ["S", "2a", 0, 0.7055, 0.3559], ["S", "4b", 0.2326, 0.8463, 0.8619]], "relaxed_in": "PBEsol", "starting_structure": "a measured one from the Crystallography Open Database", "before_relaxation": {"space_group": "Pmn2_1", "cell": {"a": 7.692, "b": 6.555, "c": 6.299}, "sites": [["Cu", "4b", 0.248, 0.176, 0], ["Cd", "2a", 0, 0.348, 0.495], ["Ge", "2a", 0, 0.679, 0.99], ["S", "2a", 0, 0.351, 0.894], ["S", "2a", 0, 0.699, 0.338], ["S", "4b", 0.226, 0.844, 0.859]]}}, "values": {"volume_Å3_per_atom": 19.37, "density_g_per_cm3": 4.72, "formation_energy_eV_per_atom": -0.435, "band_gap_eV": 0.44, "least_direct_gap_eV": 0.44, "magnetic_order": "none"}, "measured": ["Measured at an unlisted temperature: a = 7.692 Å, b = 6.555 Å and c = 6.299 Å (Parthé et al., Acta Crystallographica B 25, 1164, 1969; COD 2107119). The relaxed volume is 2.4% smaller. In the measured cell, the relaxed fractional coordinates put every atom within 0.10 Å of its measured place."], "notes_on_the_results": {"notes": ["Relaxed Cu₂CdGeS₄: space group Pmn2_1, 16 atoms in the primitive cell, 19.37 Å³ per atom, 4.72 g/cm³", "Neighbours: Cu has 4 S (1 at 2.26, 1 at 2.27 and 2 at 2.28 Å) [CuS₄ tetrahedron, angles 103 to 115°]. Cd has 4 S (1 at 2.51, 1 at 2.52 and 2 at 2.53 Å) [CdS₄ tetrahedron]. Ge has 4 S (2 at 2.25 and 2 at 2.26 Å) [GeS₄ tetrahedron, angles 104 to 112°]. S1 has 1 Ge at 2.26 Å, 2 Cu at 2.28 Å and 1 Cd at 2.52 Å. S2 has 1 Ge at 2.26 Å, 2 Cu at 2.26 Å and 1 Cd at 2.51 Å. S3 has 1 Ge at 2.25 Å, 2 Cu at 2.27 and 2.28 Å and 1 Cd at 2.53 Å. The shortest Cu–Cd distance is 3.69 Å, Cu–Ge 3.73 Å, Cd–Ge 3.78 Å and Cu–Cu 3.81 Å.", "Formation energy: −0.435 eV per atom, from fcc Cu (space group Fm-3m), hcp Cd (space group P6_3/mmc), Ge (space group Fd-3m) and orthorhombic S₈ (space group Fddd).", "Magnetism: no moments survive from a start with parallel spins.", "Band gap (PBEsol): 0.44 eV, direct, at Γ."]}, "run_times": {"this_calculation": ["VASP, PBEsol single point, 3 runs (16 atoms): from 39 s (3×3×3 k-mesh, spin-polarised, light settings) to 72 s (72 k-points) on 32 vCPUs, summing to 2.9 min.", "The learned potential PET-OMat, finite-difference Hessian to precondition DFT's relaxation (16 atoms): 8 s on 4 vCPUs (Intel Xeon).", "VASP, PBEsol relaxation (16 atoms, 36 k-points, 4 steps): 2.3 min on 32 vCPUs (AMD EPYC).", "VASP, PBEsol single point with band energies (16 atoms, 72 k-points, bands at 99 k-points): 3.2 min on 32 vCPUs (AMD EPYC).", "Together these used 4.5 vCPU-hours."]}}